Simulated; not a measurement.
{"material": "amorphous SiO₂/largely crystalline HfO₂ with an oxide layer of 75% Ti and 25% Ge", "family": "dipole layers between amorphous silica and largely crystalline hafnia", "design": {"dopant": "Ti", "codopant": "Ge", "share": 25}, "added_cations_1e14_per_cm2": {"Ge": 1.81, "Ti": 5.44}, "method": "Learned potentials made this structure. NEP89 quenched the two films, and PET-MAD relaxed them, and then, with every mass set to 25 u, melted the middle of the stack at 5000 K, held it at 3200 K for 4.5 ps, cooled it to 1400 K in 9 ps and then to 100 K, and relaxed it. r²SCAN at 500 eV (PAW, Γ point, dipole correction) then relaxed it for up to 12 steps, towards 0.12 eV/Å. Atoms tagged 0 stayed where the potentials put them, and those tagged 2 moved as one body. The undoped stacks' and crystalline oxides' values were calculated beforehand in the DFT code, with the same PAW files. A threshold shift is the vacuum step of a blank, which is the same stack with a layer of HfO₂, less this stack's.", "check_against_measurements": "This method missed its check: for six elements, differences between mean shifts were 0.32 V off, where 0.25 was allowed and predicting no change gives 0.44. That supports a large change's direction, and not its size. The other quantities are unchecked. No measured shift was compared for Ge. Measured with Ti alone, in other stacks: about +0.25 V for 1 nm of its oxide (Maeng et al., Applied Physics Letters 96, 082905, 2010).", "limits": "There is no silicon channel, gate metal or fixed charge, and the layer was put at the interface by hand. The potentials have no explicit long-range electrostatics. PET-MAD's energies favour large dipoles more than r²SCAN's do, so it probably exaggerates differences between layers. The slab's free faces can set its gap. The melt's height is fixed by an assumed volume for each oxide, which the added thickness mostly repeats.", "note": "This is one small glass. Its step scatters from glass to glass by 0.6 to 1.2 V, depending on the layer, so only the mean of many is a prediction. A state's shares are as the DFT code divides it among the atoms, and another division would give other shares.", "zero_of_the_shifts": "The blank only adds HfO₂ to HfO₂, which should shift nothing, yet its vacuum step lies 0.26 ± 0.05 V from that of the stack with no layer, for an unknown cause. So the zero of these shifts is unsure by about that much, and those from the blank were mostly more negative than the measured ones. This layer's mean shift is negative from the blank and positive from the stack with no layer, so the calculation doesn't show which way it moves a threshold.", "threshold_shift_of_all_cells_V": {"mean": -0.078, "standard_error": 0.054, "cells": 124, "mean_from_the_stack_with_no_layer": 0.187}, "r2SCAN": {"vacuum_step_hafnia_less_silica_eV": -0.808, "slab_gap_eV": 3.058, "highest_filled_state_shares": {"O": 0.95, "Si": 0.0, "Hf": 0.04, "Ti": 0.01, "Ge": 0.0}, "lowest_empty_state_shares": {"O": 0.19, "Si": 0.01, "Hf": 0.0, "Ti": 0.79, "Ge": 0.01}, "threshold_shift_V": -0.869, "largest_force_left_eV_per_angstrom": 0.111, "dopants": {"Ge": {"effective_coordination_number": 3.97, "oxygen_bond_angstrom": 1.755, "share_of_its_oxygens_on_Si": 0.29, "share_of_its_oxygens_on_Hf": 0.14}, "Ti": {"effective_coordination_number": 4.02, "oxygen_bond_angstrom": 1.85, "share_of_its_oxygens_on_Si": 0.2, "share_of_its_oxygens_on_Hf": 0.45}}, "Si_O_Si_bridges": 45, "oxygens_on_one_Si": 6, "O_O_bonds": 0}, "structure_from_the_learned_potentials": {"cell_angstrom": [10.5, 10.5, 29.0], "elements": "O O O O Si O O Si Si Si O O Si O O O O Si Si O O O O O Si Si O Si O O O O O Si Si Si O Si Si Si Si O O O O O O Si O O O O O O O O O O Si Si Si O O Si O O Si O O O Si O O O Hf O O Hf O O O Hf O O Hf O Hf Hf O O O O Hf Hf Hf O O O Hf Hf O O O O O O O Hf Hf Hf Hf O O Hf Hf O O O O Hf O O Hf Hf O Hf O Hf O O O Hf O O O O O O Hf O O O O O Ti O Ge Ge O O O O Ti O O Ti O O Ti O O O Ti O Ti O O O", "tags": "010010111110011101101110100110101000000001110010011010100001000001101110212112121222212221121112211222222211111112221111121121121212121222221211111111111111111111111111", "positions_angstrom": [[6.782, 2.084, 7.452], [9.067, 8.491, 10.618], [2.41, 1.189, 8.25], [6.141, 0.869, 5.213], [2.325, 7.094, 11.081], [6.708, 7.78, 6.481], [3.644, 7.689, 10.276], [0.01, 0.887, 11.433], [10.433, 5.527, 9.739], [6.131, 8.989, 12.833], [2.854, 5.697, 11.729], [4.824, 8.987, 5.334], [7.979, 6.825, 6.899], [4.416, 1.883, 12.083], [5.149, 5.796, 9.873], [0.987, 6.692, 10.223], [10.348, 5.186, 8.134], [2.488, 0.341, 9.643], [8.215, 7.402, 9.772], [9.706, 1.882, 7.855], [1.53, 0.888, 10.851], [5.844, 10.294, 11.964], [8.904, 5.971, 10.198], [5.014, 4.557, 7.65], [5.118, 0.865, 11.036], [10.426, 5.354, 6.519], [1.465, 5.712, 6.067], [0.675, 3.657, 12.048], [2.032, 9.343, 9.309], [2.702, 5.34, 8.345], [0.406, 4.187, 10.542], [10.083, 3.88, 5.963], [10.353, 2.264, 12.235], [9.359, 0.531, 8.689], [7.016, 2.098, 5.84], [4.957, 0.007, 5.941], [5.346, 5.989, 5.391], [6.513, 0.741, 8.31], [1.21, 9.049, 7.973], [5.143, 7.518, 6.001], [9.977, 2.309, 6.309], [6.633, 7.762, 9.918], [7.76, 9.006, 12.812], [1.908, 8.19, 12.198], [9.336, 6.486, 6.024], [7.905, 10.429, 8.328], [3.946, 0.159, 10.201], [2.366, 6.455, 7.218], [0.948, 1.643, 5.974], [1.31, 0.862, 13.967], [6.132, 1.271, 9.816], [7.331, 5.355, 7.088], [9.801, 7.503, 13.058], [8.602, 1.874, 5.5], [3.757, 3.78, 10.122], [1.222, 7.476, 7.763], [6.362, 3.542, 5.44], [3.753, 7.246, 6.864], [2.174, 0.802, 6.654], [5.202, 7.265, 10.558], [5.979, 4.816, 6.369], [10.334, 9.829, 8.248], [5.356, 10.391, 7.538], [4.13, 4.898, 8.966], [1.809, 9.721, 6.626], [4.929, 4.397, 12.613], [3.591, 4.228, 11.708], [3.577, 0.885, 5.833], [9.429, 0.862, 10.257], [5.441, 7.688, 12.108], [9.194, 8.721, 12.201], [8.545, 7.534, 8.219], [7.645, 5.611, 21.961], [0.684, 6.947, 18.103], [2.393, 6.73, 22.257], [3.544, 2.195, 14.987], [0.548, 1.667, 18.078], [9.395, 1.479, 22.259], [2.167, 9.533, 19.378], [7.643, 8.137, 21.769], [5.923, 4.308, 19.963], [4.143, 4.146, 23.357], [4.135, 2.89, 21.774], [5.894, 8.103, 23.72], [2.393, 1.481, 22.259], [5.884, 7.043, 20.031], [5.895, 6.729, 22.252], [4.143, 9.396, 23.355], [2.396, 5.296, 23.787], [10.275, 3.106, 15.446], [0.924, 8.496, 14.927], [0.64, 8.137, 21.771], [7.675, 8.433, 19.632], [0.62, 1.396, 15.892], [4.21, 3.192, 19.665], [5.897, 5.295, 23.781], [0.642, 2.887, 21.776], [9.569, 9.474, 19.448], [5.902, 0.459, 18.572], [5.894, 1.479, 22.257], [9.394, 2.852, 23.729], [2.391, 8.103, 23.727], [5.894, 0.043, 23.784], [2.395, 0.045, 23.785], [4.143, 0.364, 21.965], [7.643, 2.887, 21.773], [7.678, 4.595, 18.086], [9.41, 5.678, 18.507], [7.629, 3.224, 19.66], [0.628, 3.052, 19.593], [4.066, 8.344, 19.61], [3.332, 10.126, 13.46], [9.627, 0.315, 16.348], [0.643, 9.392, 23.356], [7.644, 9.391, 23.354], [9.394, 0.042, 23.786], [9.854, 5.873, 15.484], [4.236, 9.888, 18.159], [2.442, 4.27, 19.68], [9.147, 0.583, 18.255], [3.936, 6.926, 18.245], [7.644, 0.362, 21.967], [2.34, 5.574, 18.132], [5.992, 5.868, 18.347], [9.393, 8.1, 23.723], [0.686, 8.198, 19.681], [2.365, 7.048, 20.185], [7.645, 4.145, 23.354], [5.818, 1.748, 20.131], [9.393, 5.294, 23.783], [2.602, 4.52, 16.373], [0.644, 4.144, 23.36], [2.465, 1.734, 19.992], [5.893, 2.854, 23.725], [5.893, 9.52, 19.989], [0.644, 0.36, 21.966], [0.646, 5.609, 21.967], [2.392, 2.854, 23.731], [9.396, 6.728, 22.254], [4.135, 8.139, 21.771], [9.456, 6.972, 20.155], [4.143, 5.613, 21.966], [9.37, 1.744, 20.068], [7.823, 7.048, 18.263], [6.251, 4.649, 13.936], [0.113, 4.7, 13.121], [9.935, 7.526, 14.833], [9.607, 4.387, 14.53], [5.78, 8.972, 14.409], [6.719, 6.352, 14.102], [10.272, 10.011, 12.35], [8.53, 8.193, 15.585], [2.712, 0.538, 18.319], [0.504, 4.438, 18.095], [4.453, 4.454, 17.999], [3.12, 1.456, 13.454], [7.474, 9.809, 18.066], [2.299, 3.306, 12.347], [4.019, 3.458, 16.368], [7.977, 3.994, 14.001], [9.388, 4.275, 19.979], [7.513, 1.828, 18.164], [1.651, 9.437, 13.508], [5.435, 4.126, 15.455], [6.759, 7.7, 15.332], [5.884, 6.912, 16.609], [2.204, 0.384, 16.668], [4.21, 1.947, 17.937]]}, "structure_after_r2SCAN": {"cell_angstrom": [10.5, 10.5, 29.0], "elements": "O O O O Si O O Si Si Si O O Si O O O O Si Si O O O O O Si Si O Si O O O O O Si Si Si O Si Si Si Si O O O O O O Si O O O O O O O O O O Si Si Si O O Si O O Si O O O Si O O O Hf O O Hf O O O Hf O O Hf O Hf Hf O O O O Hf Hf Hf O O O Hf Hf O O O O O O O Hf Hf Hf Hf O O Hf Hf O O O O Hf O O Hf Hf O Hf O Hf O O O Hf O O O O O O Hf O O O O O Ti O Ge Ge O O O O Ti O O Ti O O Ti O O O Ti O Ti O O O", "tags": "010010111110011101101110100110101000000001110010011010100001000001101110212112121222212221121112211222222211111112221111121121121212121222221211111111111111111111111111", "positions_angstrom": [[6.782, 2.084, 7.452], [9.119, 8.499, 10.59], [2.41, 1.189, 8.25], [6.141, 0.869, 5.213], [2.364, 7.128, 11.044], [6.708, 7.78, 6.481], [3.68, 7.686, 10.204], [0.01, 0.904, 11.439], [10.467, 5.532, 9.736], [6.152, 8.909, 12.797], [2.897, 5.741, 11.72], [4.824, 8.987, 5.334], [7.979, 6.825, 6.899], [4.524, 1.841, 12.135], [5.174, 5.783, 9.849], [1.018, 6.704, 10.21], [10.348, 5.186, 8.134], [2.488, 0.342, 9.643], [8.252, 7.398, 9.779], [9.706, 1.882, 7.855], [1.521, 0.886, 10.833], [5.875, 10.199, 11.902], [8.943, 5.97, 10.206], [5.014, 4.557, 7.65], [5.151, 0.826, 11.044], [10.426, 5.354, 6.519], [1.465, 5.712, 6.067], [0.741, 3.672, 12.009], [2.048, 9.341, 9.297], [2.702, 5.34, 8.345], [0.48, 4.184, 10.496], [10.083, 3.88, 5.963], [10.384, 2.303, 12.216], [9.359, 0.531, 8.689], [7.016, 2.098, 5.84], [4.957, 0.007, 5.941], [5.346, 5.989, 5.391], [6.513, 0.741, 8.31], [1.21, 9.049, 7.973], [5.143, 7.518, 6.001], [9.977, 2.309, 6.309], [6.67, 7.742, 9.943], [7.781, 8.896, 12.77], [1.986, 8.27, 12.125], [9.336, 6.486, 6.024], [7.905, 10.429, 8.328], [3.934, 0.182, 10.23], [2.366, 6.455, 7.218], [0.948, 1.643, 5.974], [1.391, 0.852, 13.839], [6.142, 1.254, 9.817], [7.331, 5.355, 7.088], [9.911, 7.516, 13.01], [8.602, 1.874, 5.5], [3.765, 3.783, 10.113], [1.222, 7.476, 7.763], [6.362, 3.542, 5.44], [3.753, 7.246, 6.864], [2.174, 0.802, 6.654], [5.223, 7.244, 10.536], [5.979, 4.816, 6.369], [10.334, 9.829, 8.248], [5.356, 10.391, 7.538], [4.13, 4.898, 8.966], [1.809, 9.721, 6.626], [5.003, 4.408, 12.53], [3.63, 4.276, 11.69], [3.577, 0.885, 5.833], [9.432, 0.881, 10.253], [5.414, 7.623, 12.097], [9.245, 8.721, 12.177], [8.545, 7.534, 8.219], [7.841, 5.755, 21.825], [0.872, 7.118, 17.946], [2.589, 6.874, 22.122], [3.407, 2.293, 15.007], [0.779, 1.807, 17.941], [9.591, 1.623, 22.123], [2.381, 9.66, 19.32], [7.839, 8.281, 21.633], [6.114, 4.436, 19.825], [4.339, 4.29, 23.222], [4.331, 3.034, 21.639], [6.09, 8.247, 23.585], [2.589, 1.625, 22.123], [6.083, 7.187, 19.929], [6.091, 6.873, 22.117], [4.339, 9.54, 23.22], [2.592, 5.44, 23.652], [10.482, 3.158, 15.348], [1.059, 8.474, 14.897], [0.836, 8.281, 21.636], [7.876, 8.564, 19.504], [0.84, 1.456, 15.816], [4.377, 3.304, 19.539], [6.093, 5.439, 23.646], [0.838, 3.031, 21.641], [9.779, 9.609, 19.303], [6.094, 0.589, 18.449], [6.09, 1.623, 22.122], [9.59, 2.996, 23.594], [2.587, 8.247, 23.591], [6.09, 0.187, 23.648], [2.591, 0.189, 23.65], [4.339, 0.508, 21.83], [7.839, 3.031, 21.638], [7.881, 4.711, 17.956], [9.6, 5.806, 18.352], [7.832, 3.35, 19.524], [0.832, 3.202, 19.469], [4.276, 8.489, 19.497], [3.457, 10.138, 13.555], [9.824, 0.409, 16.231], [0.839, 9.536, 23.221], [7.84, 9.535, 23.219], [9.59, 0.186, 23.65], [9.922, 5.89, 15.44], [4.429, 10.018, 18.052], [2.637, 4.409, 19.572], [9.334, 0.712, 18.128], [4.192, 7.078, 18.129], [7.84, 0.506, 21.832], [2.538, 5.771, 18.061], [6.185, 5.962, 18.28], [9.589, 8.244, 23.588], [0.872, 8.333, 19.552], [2.551, 7.148, 20.02], [7.841, 4.289, 23.218], [6.001, 1.883, 19.988], [9.589, 5.438, 23.648], [2.793, 4.784, 16.244], [0.84, 4.288, 23.225], [2.651, 1.87, 19.88], [6.089, 2.998, 23.59], [6.094, 9.663, 19.866], [0.84, 0.504, 21.83], [0.842, 5.753, 21.832], [2.588, 2.998, 23.595], [9.592, 6.872, 22.119], [4.331, 8.283, 21.636], [9.651, 7.108, 20.004], [4.339, 5.757, 21.831], [9.569, 1.884, 19.922], [7.968, 7.177, 18.134], [6.4, 4.631, 13.803], [0.216, 4.758, 13.058], [10.058, 7.54, 14.782], [9.724, 4.404, 14.466], [5.825, 8.889, 14.37], [6.925, 6.326, 13.921], [10.253, 10.044, 12.352], [8.657, 8.24, 15.498], [2.878, 0.628, 18.203], [0.724, 4.598, 17.988], [4.618, 4.569, 17.885], [3.192, 1.475, 13.464], [7.673, 9.946, 17.958], [2.363, 3.318, 12.308], [4.114, 3.623, 16.278], [8.116, 3.948, 13.924], [9.584, 4.414, 19.833], [7.706, 1.959, 18.03], [1.786, 9.442, 13.511], [5.568, 4.096, 15.295], [6.912, 7.636, 15.204], [6.068, 6.742, 16.408], [2.319, 0.28, 16.59], [4.312, 2.075, 17.792]]}, "run_times": ["melt and quench of 2 cells with the learned potential PET-MAD, 64 runs (168 atoms): 2,078 to 5,121 s each on 4 vCPUs (AMD EPYC, Intel Xeon).", "r²SCAN relaxation, 128 runs (168 atoms): 101 to 669 s each on 16 vCPUs (AMD EPYC, Intel Xeon).", "HSE06 single point, 4 runs (168 atoms): 376 to 597 s each on 16 vCPUs (AMD EPYC)."]}